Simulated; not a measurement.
{"formula": "HgCdSe2", "space_group": "Cm", "property": "Seebeck coefficient against doping and temperature", "of": {"carriers": "holes"}, "method": {"name": "Boltzmann equation at a constant relaxation time, on HSE06's bands with spin–orbit coupling, as our own script fitted them to its levels and r²SCAN's", "program": "The DFT code and BoltzTraP2 26.3.1", "known_error": "In our tests on five undoped semimetals at 300 K, it had the wrong sign in two, and missed the measured coefficients by 8 to 79 μV/K, while it gave another, Fe₂VAl, a false gap of about 1 eV. In later tests with the DFT code on ScAs and WSi₂, whose bands overlap by over 1 eV, it had the right signs, and missed their small coefficients by up to 7 μV/K. In our tests on 16 doped crystals with gaps under 1 eV in r²SCAN, it missed 66 measured coefficients by 20 μV/K in the median, and nine in ten by under 70."}, "notes": ["BoltzTraP2 interpolated the bands from 312 k-points that symmetry leaves distinct, and misses further points near the edges by about 1 meV.", "The undoped values hang on the gap, and the coefficient above all on the assumption that electrons and holes have the same relaxation time. At 300 and 600 K they hold only for a perfect crystal, since a real one's defects can outnumber so few carriers. At 300 K the coefficient can be tens of μV/K off, since the sums count no state over 18 kT from the Fermi level.", "Each mass is that of one parabolic band with as many holes and the same conductivity or Seebeck coefficient. Those are of the holes alone, and count the undoped crystal's own among them.", "The values without an axis are for grains of all orientations side by side. In so low a symmetry the axes are the conductivity's principal ones, which are found anew at each doping and temperature.", "While one sign of carrier conducts, the coefficient depends on how the relaxation time changes with energy, and not on its length. The second set of values has scattering in proportion to the density of states, which in doped crystals missed measurements by more, nearly always falling short, and sometimes had the wrong sign.", "Doping only moves the Fermi level in the static crystal's bands, which is crude at 10²¹ per cm³. Phonon drag and polarons are left out, and whether the crystal can be so doped or so heated isn't calculated.", "The remaining notes are on the crystal's structure and ground state.", "With spin–orbit coupling a gap in r²SCAN+rVV10 is usually too narrow, so it needn't be nearer the real one than the gap without."], "caution": "Some of these results are doubtful; see the notes after them.", "values": {"net_doping_per_cm3": [1e+18, 1e+19, 1e+20, 1e+21], "seebeck_coefficient_microvolt_per_K": {"300 K": [485, 291, 122, 43], "600 K": [562, 392, 207, 82], "900 K": [-19, 431, 267, 114]}, "seebeck_coefficient_with_scattering_by_density_of_states_microvolt_per_K": {"300 K": [420, 231, 76, 15], "600 K": [-151, 309, 144, 34], "900 K": [-330, -176, 179, 55]}, "seebeck_coefficient_by_axis_microvolt_per_K": {"best conducting": {"300 K": [479, 285, 120, 45], "600 K": [561, 390, 207, 87], "900 K": [-12, 434, 270, 122]}, "second": {"300 K": [485, 291, 121, 42], "600 K": [561, 390, 206, 84], "900 K": [-23, 426, 261, 117]}, "third": {"300 K": [493, 298, 124, 42], "600 K": [565, 396, 210, 73], "900 K": [-22, 434, 268, 101]}}, "conductivity_over_relaxation_time_1e18_per_ohm_m_s": {"300 K": [0.042, 0.42, 4.0, 35], "600 K": [0.04, 0.39, 3.8, 34], "900 K": [0.12, 0.38, 3.6, 33]}, "conductivity_over_relaxation_time_by_axis_1e18_per_ohm_m_s": {"best conducting": {"300 K": [0.046, 0.45, 4.2, 37], "600 K": [0.042, 0.41, 4.0, 36], "900 K": [0.13, 0.4, 3.8, 36]}, "second": {"300 K": [0.042, 0.42, 4.0, 34], "600 K": [0.04, 0.39, 3.8, 34], "900 K": [0.12, 0.37, 3.5, 33]}, "third": {"300 K": [0.038, 0.39, 3.8, 34], "600 K": [0.038, 0.37, 3.7, 33], "900 K": [0.12, 0.37, 3.5, 30]}}, "undoped_seebeck_coefficient_microvolt_per_K": {"300 K": -745, "600 K": -362, "900 K": -236}, "undoped_seebeck_coefficient_with_scattering_by_density_of_states_microvolt_per_K": {"300 K": -877, "600 K": -420, "900 K": -269}, "undoped_seebeck_coefficient_by_axis_microvolt_per_K": {"best conducting": {"300 K": -735, "600 K": -359, "900 K": -233}, "second": {"300 K": -743, "600 K": -361, "900 K": -238}, "third": {"300 K": -759, "600 K": -366, "900 K": -238}}, "undoped_conductivity_over_relaxation_time_1e18_per_ohm_m_s": {"300 K": 3.5e-05, "600 K": 0.019, "900 K": 0.19}, "undoped_conductivity_over_relaxation_time_by_axis_1e18_per_ohm_m_s": {"best conducting": {"300 K": 3.7e-05, "600 K": 0.019, "900 K": 0.2}, "second": {"300 K": 3.5e-05, "600 K": 0.019, "900 K": 0.19}, "third": {"300 K": 3.4e-05, "600 K": 0.018, "900 K": 0.19}}, "undoped_carriers_of_each_sign_per_cm3": {"300 K": 72000000000000.0, "600 K": 4.5e+16, "900 K": 5.3e+17}, "fermi_level_below_the_valence_band_top_eV": {"300 K": [-0.08, -0.01, 0.08, 0.31], "600 K": [-0.22, -0.1, 0.04, 0.3], "900 K": [-0.36, -0.2, -0.01, 0.28]}, "conductivity_mass_in_electron_masses": {"300 K": [0.67, 0.67, 0.71, 0.81], "600 K": [0.72, 0.72, 0.74, 0.82], "900 K": [0.76, 0.76, 0.77, 0.85]}, "seebeck_mass_in_electron_masses": {"300 K": [0.94, 0.95, 0.99, 1.5], "600 K": [1.0, 1.1, 1.1, 1.4], "900 K": [1.2, 1.2, 1.2, 1.4]}, "highest_power_factor_over_relaxation_time_1e10_W_per_m_K2_s": {"300 K": 6.5, "600 K": 23, "900 K": 43}, "doping_at_that_power_factor_per_cm3": {"300 K": 1e+21, "600 K": 9e+20, "900 K": 9e+20}, "seebeck_coefficient_at_that_power_factor_microvolt_per_K": {"300 K": 43, "600 K": 86, "900 K": 118}, "with_a_coefficient_of_at_least_100_microvolt_per_K": {"highest_power_factor_over_relaxation_time_1e10_W_per_m_K2_s": {"300 K": 5.9, "600 K": 23}, "doping_at_that_power_factor_per_cm3": {"300 K": 1e+20, "600 K": 6e+20}, "seebeck_coefficient_at_that_power_factor_microvolt_per_K": {"300 K": 122, "600 K": 101}}, "gap_of_these_bands_eV": 0.54}, "structure": {"cell": {"a": 14.368, "b": 4.334, "c": 7.486, "beta": 100.07}, "sites": [["Hg", "2a", 0, 0, 0], ["Hg", "2a", 0.2498, 0, 0.747], ["Cd", "2a", 0.5001, 0, 0.4979], ["Cd", "2a", 0.7504, 0, 0.2469], ["Se", "2a", 0.1885, 0, 0.0624], ["Se", "2a", 0.4379, 0, 0.8098], ["Se", "2a", 0.6865, 0, 0.5573], ["Se", "2a", 0.9371, 0, 0.3139]], "relaxed_in": "r²SCAN+rVV10", "starting_structure": "a calculated one from the Alexandria database"}, "ground_state": {"method": "r²SCAN+rVV10", "program": "dft", "energy_above_hull_meV_per_atom": 17, "magnetic_order": "none"}, "notes_on_the_results": {"notes": ["The bands are r²SCAN's, corrected by a fit to HSE06's own levels at 49 k-points. Near the edges the fit misses a point that is left out of it by about 14 meV, on average.", "The bands have a gap of 0.54 eV, against a gap of 0.09 eV in r²SCAN with spin–orbit coupling. HSE06 was made self-consistent on a thin k-mesh, which can widen a narrow gap by about 0.05 eV.", "Within 0.3 eV of their top, the valence bands have maxima at Γ (one valley, shared by 2 bands).", "The undoped crystal's own electrons and holes change the coefficient by 10 μV/K or more up to 10¹⁸ per cm³ at 600 K and up to 10¹⁹ at 900 K, and the second set's often at heavier doping and lower temperature too. Those values, of which some even have their sign reversed, hang on the gap, and on giving electrons and holes the same relaxation time.", "The highest power factor is sought among the dopings of 10¹⁷ to 10²¹ per cm³ that give the coefficient the carriers' own sign, and leave the Fermi level within 0.5 eV of the gap. At 300 K it is still rising at one of those limits. At 300 and 600 K its coefficient is under 100 μV/K in size, so the carriers' own conduction of heat would leave a poor thermoelectric.", "The remaining notes are on the crystal's structure and ground state.", "In r²SCAN+rVV10, a gap as narrow as this crystal's is often half the real one, or less."]}, "run_times": {"this_property": ["r²SCAN single point, 2 runs (8 atoms): 14 s (48 k-points) and 32 s (200 k-points) on 4 vCPUs (AMD EPYC).", "r²SCAN single point with band energies (8 atoms, 120 k-points, bands at 174 k-points): 20 s on 16 vCPUs (AMD EPYC).", "r²SCAN single point with band energies, 2 runs (8 atoms, 120 k-points, bands at 5 k-points): 21 to 23 s each on 4 vCPUs (AMD EPYC).", "r²SCAN+SOC single point with band energies, 9 runs (8 atoms, 80 k-points): from 18 s (bands at 14 k-points) to 42 s (bands at 55 k-points) on 16 vCPUs (AMD EPYC), summing to 4.6 min.", "Gaussian-process model of a hybrid's correction to the bands, 4 runs: 1 to 2 s each on 4 vCPUs (AMD EPYC), summing to 6 s.", "HSE06+SOC single point with band energies, 3 runs (8 atoms, 16 k-points, light settings): from 2.3 min (bands at 12 k-points) to 2.9 min (bands at 18 k-points) on 16 vCPUs (AMD EPYC), summing to 7.9 min.", "BoltzTraP2, band interpolation and Boltzmann transport (8 atoms, 12 bands, 312 irreducible k-points): 28 s on 4 vCPUs (AMD EPYC).", "BoltzTraP2, band interpolation and search for valleys (8 atoms, 12 bands, 312 irreducible k-points): 23 s on 4 vCPUs (AMD EPYC).", "Together these used 3.6 vCPU-hours."]}}